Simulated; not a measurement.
{"formula": "Ba2PtGe", "space_group": "Amm2", "property": "optical response and colour of a metal", "method": {"name": "r²SCAN", "program": "dft", "known_error": "In our tests on 21 metals, its reflectance near 633 nm missed the measured one by 4 percentage points in the median, but by 19 to 28 in copper, TiN and AuAl₂, and in an earlier test by 38 in VN."}, "notes": ["The spectrum is that of independent particles, without local fields or spin–orbit coupling. The free electrons' damping isn't calculated, but taken as 0.1 eV. The transitions between bands are smeared by 0.1 eV, and their lifetimes, which would smooth peaks and dips, are left out.", "A reflectance is a flat surface's at normal incidence, and the colour is that of its mirror reflection in daylight. They and ε are means over polarisations. The film is free-standing and has that mean ε, and the sunlight is AM1.5G. The sphere is far smaller than the wavelength, and a value for a range is a mean over photon energy. The dip is the lowest clear local minimum from 390 to 750 nm, and its place is only rough.", "The lowest plasmon is taken as the first energy at which ε₁ rises through zero with an ε₂ under 2, or under 5 if that zero is sharp. The strongest peak of energy loss can lie far higher. Over 8 eV ε₁ often grazes zero, so the plasmon can be many eV wide, and another zero could have counted. Its energy hasn't been tested against measurement."], "structure": {"cell": {"a": 4.64, "b": 5.045, "c": 10.918}, "sites": [["Ba", "2a", 0, 0, 0], ["Ba", "2b", 0.5, 0, 0.2962], ["Pt", "2a", 0, 0, 0.6957], ["Ge", "2b", 0.5, 0, 0.6082]], "relaxed_in": "r²SCAN", "starting_structure": "a calculated one from the Alexandria database"}, "values": {"unscreened_plasma_energy_of_free_electrons_eV": 2.26, "least_unscreened_plasma_energy_over_polarisations_eV": 1.16, "polarisation_of_plasmon_and_onset": "along a", "lowest_plasmon_eV": 8.9, "interband_onset_eV": null, "reflectance_percent": {"450 nm": 38, "550 nm": 40, "633 nm": 34, "650 nm": 35}, "permittivity_at_633_nm": {"ε1": 5.0, "ε2": 8.2}, "dip_in_reflectance": {"wavelength_nm": 630, "reflectance_percent": 34}, "interband_ε2": {"0.5 eV": 21, "0.75 eV": 18, "1 eV": 17, "1.25 eV": 13, "1.5 eV": 13, "2 eV": 8.1, "3 eV": 11, "5 eV": 7.3}, "colour_CIELAB": {"L*": 69, "a*": -6, "b*": 0, "C*": 6}, "sunlight_absorbed_by_an_opaque_piece_percent": 58, "daylight_through_a_10_nm_film_percent": 39, "width_of_hyperbolic_range_eV": 0.0, "absorption_of_a_small_sphere_in_water_um2_per_um3": {"400 to 700 nm": 16, "700 to 1350 nm": 6.6}, "mean_interband_ε2_from_800_to_2500_nm": 16}, "ground_state": {"method": "r²SCAN", "program": "dft", "energy_above_hull_meV_per_atom": 60, "magnetic_order": "none"}, "notes_on_the_results": {"notes": ["The free electrons' plasma energy is 2.26 eV (3.3 along a, 1.8 along b and 1.2 along c). The plasmon is given for light polarised along a, where the crystal conducts best. That polarisation's ε₁ first rises through zero at 1.87 eV, but with an ε₂ of 9.6 that is too damped to count as a plasmon. The lowest zero that is sharp, or has little loss, is the plasmon at 8.90 eV.", "Up to 8 eV, the mean ε₂ of the transitions between bands has a local peak of 12 at 2.4 eV. For light polarised along a, the ε₂ of the transitions between bands is already over 1 at 0.3 eV, the lowest energy that is looked at, so no onset is given. A clear window, in which it stays under 1 just above the plasmon, is looked for only where the plasmon lies under 5 eV.", "At 633 nm, by axis, ε is 0.88 + 10i along a, 7.8 + 5.9i along b and 6.3 + 8.5i along c. Depending on the polarisation, it reflects 41% along a, 29% along b and 33% along c, a contrast of 12 points.", "Between 0.5 and 5 eV, a small sphere of it in water absorbs with its most prominent peak at 1.79 eV, where its cross-section for each volume is 14 μm² per μm³ and ε is −1.5 + 9.3i for the polarisation that absorbs most. By 5 eV that cross-section has risen further, to 69. The sphere's plasmon needs ε₁ near −3.5 and a small ε₂.", "From 3.19 eV to 4.99 eV, ε₁ is negative for one polarisation and positive for another, and that is the widest of several such stretches. But to count as hyperbolic it has to be larger in size than ε₂ in both, and no such range is 0.05 eV wide. Within that stretch it comes nearest at 4.84 eV, where ε is −1.6 + 4.4i along a, 1.2 + 6.4i along b and 2.0 + 6.6i along c."]}, "run_times": {"this_property": ["r²SCAN single point with independent-particle optics (4 atoms, 504 k-points, 252-point k-mesh for the optics, 77 bands, k·p interpolation between the k-points): 76 s on 4 vCPUs (Intel Xeon)."]}}